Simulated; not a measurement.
{"formula": "MnAl12", "space_group": "Im-3", "property": "orbital make-up of the electronic states", "method": {"name": "r²SCAN, with Löwdin's projections of the states", "program": "our DFT code", "known_error": "In our tests on 61 crystals, our DFT code and VASP agreed within 0.05 eV on a centre and 1 point on a share nine times in ten, but another choice of orbitals often changes a share by 10 to 60% of itself, and typically moves a centre by 0.1 eV, or by 0.3 for an early metal's d and 0.7 for a metal's p."}, "notes": ["Our DFT code projects the states on free atoms' orbitals, made orthogonal by Löwdin's method, and our own script averages over energy, so counts and shares are approximate.", "A shell's centre is the mean energy of the middle 80% of its filled states, over all its element's atoms, and its marks are the means around their 10% and 90% points. Its count includes its share of the bonds, so a formally empty shell has one too.", "Energies are from the Fermi level, and states are counted down to −12 eV, or −17 for Al 3p. A shell may have gaps between its marks, so its centre is a mean and needn't be a level. Weight in a distant band can pull a mark far out, and the centre too.", "Densities of states are of both spins, and are converged to about 5%, except beside narrow peaks and in dips. Those at the Fermi level are averaged over about 0.1 eV, so beside a steep edge they take in its tail.", "The rest of the states lies in shells that aren't named, such as most elements' outer s, or in no orbital, as between the atoms. Most metals' empty p shells aren't projected on, so their neighbours' counts and shares take in part of that weight.", "The remaining notes are on the crystal's structure and ground state.", "r²SCAN can give a metal moments that are too large, or that the real one lacks, and can choose the wrong order."], "structure": {"cell": {"a": 7.457}, "sites": [["Mn", "2a", 0, 0, 0], ["Al", "24g", 0, 0.1868, 0.3042]], "relaxed_in": "r²SCAN", "starting_structure": "a calculated one from the Materials Project"}, "values": {"filled_shells": {"Mn 3d": {"electrons_per_atom": 6.1, "centre_eV": -2.07, "lower_mark_eV": -4.1, "upper_mark_eV": -0.7}, "Al 3p": {"electrons_per_atom": 2.1, "centre_eV": -4.17, "lower_mark_eV": -8.7, "upper_mark_eV": -0.9}}, "states_at_the_fermi_level_per_eV_per_atom": 0.29, "mean_states_per_eV_per_atom_in_ranges_from_the_fermi_level": {"−1.5 to 0 eV": 0.45, "−0.3 to 0 eV": 0.27, "0 to 0.3 eV": 0.27, "0 to 1.5 eV": 0.38}, "shares_at_the_fermi_level_percent": {"Al 3p": 57, "Mn 3d": 16, "the rest": 27}, "states_at_the_fermi_level_per_eV_per_atom_of_its_element": {"Mn 3d": 0.58, "Al 3p": 0.18}}, "ground_state": {"method": "r²SCAN", "program": "our DFT code", "energy_above_hull_meV_per_atom": 3, "magnetic_order": "antiferromagnetic"}, "notes_on_the_results": {"notes": ["Within 1.5 eV of the Fermi level the density of states, per eV and atom and averaged over about 0.1 eV, is highest (0.61) at −1.10 eV. Within 1.5 eV of the Fermi level it is lowest (0.21) at +0.30 eV."]}, "run_times": {"this_property": ["Our DFT code, r²SCAN single point with density of states (26 atoms, 5×5×5 k-mesh, 9×9×9 k-mesh for the density of states, spin-polarised): 23 s on 16 vCPUs (AMD EPYC)."]}}